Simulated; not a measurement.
{"fragment": "cyclo[CH(SiCl2)CHCHCHCH]", "formula": "SiC5H5Cl2", "face": "TaSi₂(10-12)", "about": "Part of a network of reactions for the thermal atomic layer deposition of TaSi2 on itself. The slab was cut from the crystal at rev-vdW-DF2's lattice (a = 4.800, c = 6.586 Å), and is 7.6 Å thick, with its lowest 52% of atoms held and Si outermost. In rev-vdW-DF2 it had the lowest surface energy of 24 endings of 6 low-index faces that aren't polar, each in its smallest cell, at chemical potentials midway between those of the film's equilibria with its two neighbouring solids. In rev-vdW-DF2's tests of this slab with Cl, CO and an adatom, a finer k-mesh than the energies' moved an energy of adsorption by up to 0.009 eV (0.6%), a wider cell (where the site was the same) by 0.01 eV (0.7%), and more held layers by 0.06 eV (3.8%), where the percentages are of those energies' mean size.", "method": "Plane-wave PAW DFT. rev-vdW-DF2 made the structures and vibrations, from starts that learned potentials proposed, and r²SCAN+rVV10, optB88-vdW and RPBE are single points on those structures. optB88-vdW is close kin to rev-vdW-DF2, so their agreement shows little, and RPBE has no dispersion, so it binds large fragments too weakly. A star marks what is adsorbed. Each fragment is alone in its cell on a clean face, where a film that grows is crowded and rough. Energies are electronic, with no zero-point energy unless they say so. The slab is Ta27Si60, with its lowest 45 atoms held, in a cell of 1.53 nm² by 25 Å, with a dipole correction. Its k-mesh is 2×2 shifted for structures and 3×3 shifted for energies, which are extrapolated from a Gaussian smearing of 0.2 eV. Each energy had a search for lower electronic states. rev-vdW-DF2's also tested for a magnet, and the other methods have spin only where it found one. Free molecules and solids were relaxed in rev-vdW-DF2 too, in cells and meshes of their own, and each method has one cutoff for them and the slab. Atoms count as bonded within 1.22 times the sum of their covalent radii plus 0.1 Å, and hollows of different stacking aren't told apart. Wavenumbers are with the slab held still, so by the reduced mass the stretch of a bond to one of its atoms is too low, by up to about half where that atom is much the lighter.", "search": "The learned potential PET-MAD relaxed 112 starts, which were made by docking it at random sites. It then tried 96 changes to the lowest. Another learned potential relaxed 144 more starts. DFT relaxed 5 of the proposed structures.", "known_errors": ["Against 9 binding energies of H, O and small molecules on Ru, Rh and Ir, derived from measurements, the mean absolute error was 0.33 eV (29% of the mean size) in rev-vdW-DF2, 0.49 (43%) in r²SCAN+rVV10, 0.33 (29%) in optB88-vdW and 0.29 (25%) in RPBE. In rev-vdW-DF2, all of them were too strong. RPBE's error is mostly that of NH₃ and two alkanes, which it binds too weakly or not at all. In rev-vdW-DF2, 7 differences between them of over 0.2 eV (0.61 on average) were 25% off, and 100% had the right sign. So rev-vdW-DF2 missed our pass mark (0.2 eV and 25%, with differences under 50% off and 85% right in sign). Trends between faces are barely tested. No measured case had a halogen, a precursor or a large ligand, or was on Mo or a compound.", "A random 75 early fragments were searched again, about three times as hard and from another seed. In rev-vdW-DF2 that found a state over 0.1 eV lower (3% of a mean formation energy) in 6 of them, by at most 0.8 eV. The larger ones among them had had about 50 to 65 starts on PET-MAD, where later ones have 112."], "first_starts_that_became_something_else_on_PET-MAD": {"cyclo[CH(SiCl)CHCHCHCH]* + Cl*": 6, "(Cp)* + SiCl2*": 3, "cyclo[CCHCH(SiCl2)CHCH]* + H*": 2, "cyclo[CCHCHCHCH]* + SiCl2* + H*": 1, "others": 1}, "formation_energy_eV": {"reaction": "2 HCl(g) + SiH4(g) + 5 CH4(g) → cyclo[CH(SiCl2)CHCHCHCH]* + 10.5 H2(g)", "rev-vdW-DF2": 2.48, "r²SCAN+rVV10": 3.1, "optB88-vdW": 2.51, "RPBE": 5.2, "range": "2.72 eV, 82% of their mean size (0.62 eV without RPBE)", "signs": "agree"}, "in_rev-vdW-DF2": {"bonded": "Si to 1 Si and 2 Ta; Cl to 1 Ta; C to 1 Si (×2); C to 1 Ta (×2)", "bonds_to_the_slab_Å": {"Si2–Ta(s)": [2.66, 3.28], "Si2–Si(s)": [2.92], "Cl3–Ta(s)": [2.69], "C6–Si(s)": [1.95], "C8–Ta(s)": [2.78], "C10–Ta(s)": [2.77], "C12–Si(s)": [1.93]}, "own_bonds_Å": {"Cl1–Si2": 2.11, "Si2–Cl3": 2.25, "Si2–C4": 1.92, "C4–C6": 1.55, "C6–C8": 1.51, "C8–C10": 1.37, "C4–C12": 1.54, "C10–C12": 1.5}, "bader_charge_e": -1.7, "bader_charges_e": {"Cl1": -0.75, "Si2": 1.57, "Cl3": -0.7, "C4": -0.6, "C6": -0.56, "C8": -0.14, "C10": -0.14, "C12": -0.6}, "work_function_eV": {"clean": 4.94, "with_it": 4.71}, "d_band_centre_of_the_bonded_atoms_when_clean_eV": 0.61, "largest_move_of_a_slab_atom_Å": 0.21, "poses_and_their_eV_above_it_on_the_structures_mesh": [["Si to 1 Si and 2 Ta; Cl to 1 Ta; C to 1 Si (×2); C to 1 Ta (×2)", 0.0], ["Cl to 1 Ta; Si to 1 Ta; C to 1 Si (×2); C to 1 Ta (×2)", 0.16], ["Si to 1 Si and 1 Ta; C to 1 Ta; C to 1 Si (×2)", 0.16], ["Si to 1 Si and 1 Ta; Cl to 1 Ta; C to 1 Si (×2); C to 1 Ta", 0.38]], "structure_Å": "Cl1 0.00 0.00 2.93; Si2 -0.27 -1.42 1.40; Cl3 1.30 -2.95 1.93; C4 -1.72 -2.48 2.07; H5 -1.75 -2.34 3.17; C6 -1.72 -4.00 1.78; H7 -1.24 -4.60 2.56; C8 -3.19 -4.32 1.58; H9 -3.61 -5.31 1.70; C10 -3.91 -3.17 1.36; H11 -4.99 -3.11 1.30; C12 -3.02 -1.97 1.43; H13 -3.47 -1.10 1.95; Ta(s) -0.16 -0.56 -1.12; Ta(s) 1.24 -3.42 -0.72; Si(s) -2.58 -1.45 -0.38; Si(s) -1.11 -4.64 0.04; Ta(s) -3.45 -4.16 -1.18"}, "run_times": ["a search for a fragment's poses with the learned potential PET-MAD (100 atoms): 816 s on 16 vCPUs (Intel Xeon).", "relaxations with a learned potential, and not DFT (100 atoms): 18 s on one shared H100.", "rev-vdW-DF2 relaxation of a slab, 6 runs (87 to 100 atoms): 36 to 470 s each on 16 vCPUs (AMD EPYC, Intel Xeon).", "rev-vdW-DF2 single point on a slab, with a search for lower electronic states, 3 runs (87 to 100 atoms): 24 to 465 s each on 16 vCPUs (AMD EPYC, Intel Xeon).", "r²SCAN+rVV10 single point on a slab, with a search for lower electronic states, 2 runs (87 to 100 atoms): 135 to 589 s each on 16 vCPUs (AMD EPYC, Intel Xeon).", "optB88-vdW single point on a slab, with a search for lower electronic states, 2 runs (87 to 100 atoms): 43 to 103 s each on 16 vCPUs (AMD EPYC, Intel Xeon).", "RPBE single point on a slab, with a search for lower electronic states, 2 runs (87 to 100 atoms): 48 to 59 s each on 16 vCPUs (AMD EPYC).", "rev-vdW-DF2 force constants of an adsorbate by finite differences in the DFT code, 3 runs (100 atoms): 639 to 661 s each on 16 vCPUs (AMD EPYC)."]}